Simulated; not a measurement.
{"formula": "LuMg2Cr3S8", "space_group": "R-3m", "property": "refractive index and optical absorption", "method": {"name": "r²SCAN by independent particles, moved to HSE06's gap, without excitons, local fields, phonons or spin–orbit coupling", "program": "dft", "known_error": "We have no test on magnets, and in our tests on 54 other crystals with direct gaps over 1.2 eV, it missed the refractive index measured below the gap by 3% on average."}, "notes": ["In a magnet one shift for all transitions is crude, and those within an ion's own shell, which colour many such crystals, are missing.", "HSE06 can open a false gap in a magnetic chalcogenide, pnictide or intermetallic compound of V, Cr, Fe, Co or Ni that is really a metal, or make a real gap far too wide: in one of our tests three times the measured one.", "The onsets share the error of HSE06's gap. In our tests on 44 magnetic insulators of 3d metals, HSE06 missed the measured gap, mostly an edge of absorption, by 0.7 eV on average, and was usually too wide.", "The remaining notes are on the crystal's structure and ground state.", "r²SCAN can choose the wrong magnetic order, or give one to a crystal that really has none."], "caution": "The crystal's structure or ground state is in some doubt; see the notes after the results.", "values": {"refractive_index_at_long_wavelengths": 2.5, "electronic_permittivity": 6.23, "refractive_index_at_589_nm": 2.68, "refractive_index_at_589_nm_by_polarisation": {"across c": 2.71, "along c": 2.63}, "birefringence_at_long_wavelengths": 0.058, "birefringence_at_589_nm": 0.078, "abbe_number": 8.7, "onset_of_direct_absorption_at_1_per_μm_eV": 2.81, "onset_above_band_gap_eV": 0.25, "onset_of_direct_absorption_at_10_per_μm_eV": 3.15, "direct_absorption_at_589_nm_per_μm": 0, "efficiency_of_an_ideal_solar_cell_0.5_μm_thick_by_direct_absorption_percent": 6.2}, "structure": {"cell": {"a": 7.309, "c": 18.107}, "sites": [["Lu", "3a", 0, 0, 0], ["Mg", "6c", 0, 0, 0.3755], ["Cr", "9d", 0.5, 0, 0.5], ["S", "6c", 0, 0, 0.2374], ["S", "18h", 0.1573, 0.8427, 0.0944]], "relaxed_in": "r²SCAN", "starting_structure": "a calculated one from the Materials Project"}, "ground_state": {"method": "r²SCAN", "program": "dft", "energy_above_hull_meV_per_atom": 37, "magnetic_order": "antiferromagnetic"}, "notes_on_the_results": {"notes": ["Every transition is moved up by 0.91 eV, which makes the least direct gap 2.78 eV, as in HSE06. The band gap in HSE06 is 2.56 eV, and without phonons nothing is absorbed between the two.", "The transition across r²SCAN's least direct gap is weak: its Kane energy 2|p|²/m is 0.06 eV, as a mean over polarisations (0.00 across c and 0.18 along c). The first transition at that point whose mean Kane energy is 1 eV or more lies 1.16 eV higher.", "Some polarisation reaches 1 per μm at 2.78 eV, and at 2.88 eV all of them do, a spread of 0.10 eV. By axis, it is first reached at 2.88 eV across c and 2.78 eV along c.", "Up to 10 eV, the mean ε₂, smoothed by 0.1 eV, has peaks of 6.8 at 4.3 eV and 7.7 at 5.6 eV.", "Sunlight (AM1.5G) offers 5.5 mA/cm² above the band gap of 2.56 eV, of which a film 500 nm thick on a mirror, with no reflection at its front, absorbs 3.0 by direct transitions. With only the radiative loss of a perfect absorber with that gap, a film's efficiency would be 6.2%.", "The remaining notes are on the crystal's structure and ground state.", "Without a U, the gap in r²SCAN of a compound with moments on an open d shell can be several times too narrow."]}, "run_times": {"this_property": ["HSE06 single point with band energies (28 atoms, 16 k-points, bands at 4 k-points, spin-polarised): 65 s on 16 vCPUs (AMD EPYC).", "r²SCAN single point with independent-particle optics (28 atoms, 75 k-points, 282 bands, k·p interpolation between the k-points, spin-polarised): 1.9 min on 16 vCPUs (Intel Xeon).", "r²SCAN single point with independent-particle optics (28 atoms, 75 k-points, 1 k-point for the optics, 85 empty bands, spin-polarised): 49 s on 16 vCPUs (Intel Xeon).", "Together these used 61 vCPU-minutes."]}}